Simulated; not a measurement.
{"formula": "DyCuIn", "space_group": "P-62m", "property": "Bader charges", "method": {"name": "r²SCAN, with Bader's analysis of the density", "program": "our DFT code", "known_error": "In our tests on ten compounds of lanthanides with 4f in the core, our DFT code's charge on the lanthanide was 0.03 to 0.08 e higher than VASP's, and no other element's differed by more."}, "notes": ["Sites are numbered by element in the order of the structure's list, and are given only where an element's atoms differ by 0.05 e or more.", "A Bader charge is not an oxidation state: in a salt it's usually smaller, and in an alloy it also counts how the atoms share the space.", "Our own script averages the atoms' charges, and gives any maximum of the density on a bond between two like atoms of a non-metal or metalloid to those atoms.", "Electrons between the atoms, as in an electride, count as an atom's unless the density has a maximum there.", "The remaining notes are on the crystal's structure and ground state.", "Dy is calculated as trivalent, with its 4f electrons held in the core, so their moment and levels are left out. Its PAW file is pslibrary's, regenerated with an added f projector that was set by agreement with VASP."], "caution": "The crystal's structure or ground state is in some doubt; see the notes after the results.", "structure": {"cell": {"a": 7.468, "c": 3.857}, "sites": [["Dy", "3f", 0.4101, 0, 0], ["Cu", "1a", 0, 0, 0], ["Cu", "2d", "1/3", "2/3", 0.5], ["In", "3g", 0.7447, 0, 0.5]], "relaxed_in": "r²SCAN", "starting_structure": "a calculated one from the Materials Project"}, "values": {"mean_charges_e": {"Dy": 1.48, "Cu": -1.01, "In": -0.48}, "charges_of_unlike_sites_e": {"Cu1": -0.74, "Cu2": -1.14}, "mean_basin_volumes_Å3": {"Dy": 17.7, "Cu": 20.0, "In": 24.4}}, "ground_state": {"method": "r²SCAN", "program": "our DFT code", "energy_above_hull_meV_per_atom": 0, "magnetic_order_without_4f_moments": "none"}, "notes_on_the_results": {"notes": ["The remaining notes are on the crystal's structure and ground state.", "Learned potentials relaxed some other structures of this formula and put them higher, and DFT didn't calculate them, so one may still be lower."]}, "run_times": {"this_property": ["Our DFT code, r²SCAN single point with Bader charges (9 atoms, 637 k-points): 49 s on 4 vCPUs (AMD EPYC)."]}}